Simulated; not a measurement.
{"step": "Ni(CH2CHCH2)* → Ni* + CH2CHCH2*", "face": "NiAl(110)", "about": "Part of a network of reactions for the thermal atomic layer deposition of NiAl on itself. The slab was cut from the crystal at rev-vdW-DF2's lattice (a = 2.881 Å), and is 6.2 Å thick, with its lowest 50% of atoms held and Al and Ni outermost. In rev-vdW-DF2 it had the lowest surface energy of 8 endings of 5 low-index faces that aren't polar, each in its smallest cell, at chemical potentials midway between those of the film's equilibria with its two neighbouring solids. In rev-vdW-DF2's tests of this slab with Cl, CO and an adatom, a finer k-mesh than the energies' moved an energy of adsorption by up to 0.02 eV (1.2%), a wider cell (where the site was the same) by 0.01 eV (1.1%), and more held layers by 0.04 eV (2.9%), where the percentages are of those energies' mean size.", "method": "Plane-wave PAW DFT in our DFT code. rev-vdW-DF2 made the structures and vibrations, from starts that learned potentials proposed, and r²SCAN+rVV10, optB88-vdW and RPBE are single points on those structures. optB88-vdW is close kin to rev-vdW-DF2, so their agreement shows little, and RPBE has no dispersion, so it binds large fragments too weakly. A star marks what is adsorbed. Each fragment is alone in its cell on a clean face, where a film that grows is crowded and rough. Energies are electronic, with no zero-point energy unless they say so. The slab is Al32Ni32, with its lowest 32 atoms held, in a cell of 0.94 nm² by 22.5 Å, with a dipole correction. Its k-mesh is 2×2 shifted for structures and 3×3 for energies, which are extrapolated from a Gaussian smearing of 0.2 eV. Each energy had a search for lower electronic states. rev-vdW-DF2's also tested for a magnet, and the other methods have spin only where it found one. Wavenumbers are with the slab held still, so by the reduced mass the stretch of a bond to one of its atoms is too low, by up to about half where that atom is much the lighter. Reactants and products are each at their lowest found, and apart, from runs that aren't among those timed here. Atoms count as bonded within 1.22 times the sum of their covalent radii plus 0.1 Å, and hollows of different stacking aren't told apart.", "search": "The learned potential PET-MAD began 32 scans, and refined the lowest, which it also tried at 24 other places. Another learned potential climbed from 32 copies of the lowest tops. DFT tried 3 of the lowest paths, and a lower one may exist. Moves between sites and conformers are taken to be faster than the step. One calculator jumped between all these structures, which is the likely cause of any warning on its trajectory's energy.", "known_errors": ["Against 15 barriers of small molecules on Ru, Rh, Ir and NiAl, derived from measurements (three are those of functionals that match molecular beams, one of them RPBE), the mean absolute error was 0.41 eV (46% of the mean size) in rev-vdW-DF2, 0.50 (55%) in r²SCAN+rVV10, 0.35 (39%) in optB88-vdW and 0.16 (18%) in RPBE. On average rev-vdW-DF2 put the 7 from the gas 0.56 eV (77%) too low, the 5 splittings on the surface 0.29 eV (31%) too low and the 3 recombinations 0.28 eV (22%) too high. In rev-vdW-DF2, 29 differences between them of over 0.2 eV (0.87 on average) were 58% off, and 86% had the right sign. So rev-vdW-DF2 missed our pass mark (0.2 eV and 25%, with differences under 50% off and 85% right in sign). RPBE met it. Trends between faces are barely tested. No measured case had a halogen, a precursor or a large ligand, or was on Mo or a silicide.", "In all 26 whole reactions that were checked against tabulated enthalpies (of metal halides, carbonyls and RuO₄), all four methods put the way from the gaseous precursor to the film too far uphill, by a mean 1.6 to 1.9 eV a molecule (47% to 57% of the mean size). Their spread doesn't show this error, and how it's shared among the steps is unknown.", "A random 162 steps were searched again on PET-MAD alone, about three times as hard and from another seed. In rev-vdW-DF2 its top was over 0.1 eV lower (about 14% of a typical barrier) in 24, and that much higher in 11. Only 10 of the lower ones were converged saddles that lead to the products, and those were at most 0.5 eV lower.", "As a test of the program alone, VASP made r²SCAN+rVV10 single points on the same structures for 1099 steps of smaller fragments without spin. Its barriers differed from our DFT code's by a mean 0.004 eV (0.6% of their mean size), and by at most 0.03."], "outcome": "The top is a saddle that was converged on DFT's forces, with a negative curvature along its mode. DFT relaxations from its two sides gave the structures before and after it. Those could stop at 0.05 eV/Å, so either may be a shelf and no true minimum.", "top_above_the_reactants_eV": {"rev-vdW-DF2": 1.26, "r²SCAN+rVV10": 1.35, "optB88-vdW": 1.29, "RPBE": 1.56, "range": "0.30 eV, 22% of their mean size (0.09 eV without RPBE)"}, "reaction_energy_eV": {"rev-vdW-DF2": 0.85, "r²SCAN+rVV10": 0.97, "optB88-vdW": 0.86, "RPBE": 1.08, "range": "0.23 eV, 24% of their mean size (0.12 eV without RPBE)", "signs": "agree"}, "rates": {"about": "By transition-state theory, at kT/h over the highest in free energy of the top and the two sides, with no tunnelling, diffusion or count of equivalent paths. Where two fragments meet, a constant is per site, and is to be multiplied by both coverages. The adsorbate's atoms vibrate harmonically on a rigid slab, with imaginary modes and those under 50 cm⁻¹ raised to that, which understates the entropy of what is loosely bound.", "°C": [200, 300, 400], "forward": {"rev-vdW-DF2_zero_point_change_to_the_top_eV": -0.06, "rev-vdW-DF2_prefactor_over_the_top_at_300_°C_per_s": "4.3e+11", "log10_rate_constant_per_s": {"rev-vdW-DF2": [-1.2, 1.1, 2.6], "r²SCAN+rVV10": [-2.2, 0.2, 1.9], "optB88-vdW": [-1.5, 0.8, 2.4], "RPBE": [-4.4, -1.6, 0.3], "range": [3.2, 2.7, 2.3], "range_without_RPBE": [1.0, 0.9, 0.7]}}, "backward": {"rev-vdW-DF2_zero_point_change_to_the_top_eV": -0.04, "rev-vdW-DF2_prefactor_over_the_top_at_300_°C_per_s": "2.2e+12", "log10_rate_constant_per_s": {"rev-vdW-DF2": [8.4, 9.1, 9.6], "r²SCAN+rVV10": [8.7, 9.4, 9.8], "optB88-vdW": [8.1, 8.9, 9.4], "RPBE": [7.6, 8.5, 9.1], "range": [1.1, 0.9, 0.7], "range_without_RPBE": [0.6, 0.5, 0.4]}}}, "in_rev-vdW-DF2": {"apart": {"Ni(CH2CHCH2)*": "Ni to 2 Al and 2 Ni", "Ni*": "Ni to 2 Al and 2 Ni", "CH2CHCH2*": "C to 1 Ni (×2); C to 1 Al"}, "along_the_path": {"before": {"eV_against_the_top_on_the_structures_mesh": -0.94, "parting_Ni1–C2_Å": 1.98, "bonded": "Ni to 2 Al and 1 Ni; C to 1 Ni"}, "top": {"eV_against_the_top_on_the_structures_mesh": 0.0, "parting_Ni1–C2_Å": 2.4, "bonded": "Ni to 2 Al and 2 Ni; C to 1 Al; C to 1 Ni (×2)"}, "after": {"eV_against_the_top_on_the_structures_mesh": -0.36, "parting_Ni1–C2_Å": 3.84, "bonded": "Ni to 2 Al and 2 Ni; C to 1 Al; C to 1 Ni (×2)"}}, "at_the_top": {"bonds_to_the_slab_Å": {"Ni1–Ni(s)": [2.25, 2.5], "Ni1–Al(s)": [2.3, 2.91], "C2–Al(s)": [2.16], "C5–Ni(s)": [2.14], "C7–Ni(s)": [2.14]}, "own_bonds_Å": {"C2–H3": 1.1, "Ni1–H4": 1.82, "C2–H4": 1.14, "C2–C5": 1.48, "C5–H6": 1.09, "C5–C7": 1.41, "C7–H8": 1.09, "C7–H9": 1.1}, "bader_charge_e": -1.11, "bader_charges_e": {"Ni1": -0.35, "C2": -0.52, "H3": 0.04, "H4": -0.05, "C5": -0.1, "H6": 0.04, "C7": -0.23, "H8": 0.03, "H9": 0.03}, "work_function_eV": {"clean": 4.89, "with_it": 4.18}, "d_band_centre_of_the_bonded_atoms_when_clean_eV": -1.53, "largest_move_of_a_slab_atom_Å": 0.28, "wavenumbers_cm-1": "102i 89 109 134 164 211 248 333 410 450 545 731 841 879 897 938 1008 1138 1206 1337 1398 1445 2545 2942 2985 3042 3073", "structure_Å": "Ni1 0.00 0.00 1.50; C2 -2.27 -0.39 2.17; H3 -2.81 -1.17 2.73; H4 -1.29 -0.30 2.74; C5 -2.98 0.91 2.10; H6 -2.42 1.81 2.36; C7 -4.39 1.03 2.05; H8 -4.84 1.95 2.42; H9 -4.98 0.12 2.24; Al(s) -1.01 1.29 -0.12; Al(s) 2.28 -1.14 0.08; Ni(s) 1.50 1.21 -0.09; Ni(s) -0.15 -1.33 -0.32; Al(s) -2.55 -1.19 0.19; Ni(s) -3.60 1.25 0.07"}}, "run_times": ["a search for a fragment's poses with the learned potential PET-MAD (73 atoms): 301 s on 16 vCPUs (AMD EPYC).", "a search for a step's saddles with the learned potential PET-MAD (73 atoms): 1,126 s on 16 vCPUs (AMD EPYC).", "rev-vdW-DF2 search for a saddle and its ends in our DFT code, with the learned potential PET-MAD choosing the steps (73 atoms): 755 s on 16 vCPUs (AMD EPYC).", "rev-vdW-DF2 relaxation of a slab in our DFT code (64 atoms): 23 s on 16 vCPUs (AMD EPYC).", "rev-vdW-DF2 single point on a slab in our DFT code, with a search for lower electronic states, 3 runs (64 to 73 atoms): 11 to 175 s each on 16 vCPUs (AMD EPYC).", "r²SCAN+rVV10 single point on a slab in our DFT code, with a search for lower electronic states, 2 runs (64 to 73 atoms): 71 to 117 s each on 16 vCPUs (AMD EPYC).", "optB88-vdW single point on a slab in our DFT code, with a search for lower electronic states, 2 runs (64 to 73 atoms): 18 to 31 s each on 16 vCPUs (AMD EPYC).", "RPBE single point on a slab in our DFT code, with a search for lower electronic states, 2 runs (64 to 73 atoms): 17 to 23 s each on 16 vCPUs (AMD EPYC).", "searches for saddles and their ends with a learned potential, and not DFT (73 atoms): 25 s on one shared H100.", "rev-vdW-DF2 force constants of an adsorbate by finite differences in our DFT code, 2 runs (73 atoms): 245 to 429 s each on 16 vCPUs (AMD EPYC)."]}